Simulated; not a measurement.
{"formula": "C20H26N10O14", "space_group": "P-1", "property": "effective masses", "method": {"name": "r²SCAN+rVV10 without spin–orbit coupling or phonons, as the bare bands' conductivity masses, averaged over each edge's carriers at 300 K", "program": "The DFT code and BoltzTraP2 26.3.1"}, "notes": ["A carrier's mass is the harmonic mean over directions.", "The distance to the next band is the least at one k-point, among the states within 0.1 eV of the edge.", "Values are capped at 50 mₑ. A heavier mass is only rough, and the interpolation's noise can make it far too light.", "Coordinates of k are in the reciprocal axes of the conventional cell.", "The remaining notes are on the crystal's structure and ground state.", "In a crystal of molecules, the gap in r²SCAN+rVV10 was typically 35 to 45% narrower than by G₀W₀ in our tests."], "values": {"electron_mass_mₑ": 11, "electron_masses_by_direction_mₑ": {"along b": 4.2, "normal to the bc plane": "over 50", "at 10° from c": "over 50"}, "electron_density_of_states_mass_mₑ": 11, "effective_density_of_conduction_states_at_300_K_per_cm3": 9.7e+20, "conduction_bottom_at": "zone-boundary point k = (0, 0, 0.5)", "distance_to_the_next_conduction_band_eV": 0.01, "hole_mass_mₑ": 4.7, "hole_masses_by_direction_mₑ": {"at 3° from a": 1.8, "at 15° from the normal to the ac plane": 12, "at 2° from the normal to the ab plane": "over 50"}, "hole_density_of_states_mass_mₑ": 5.7, "effective_density_of_valence_states_at_300_K_per_cm3": 3.4e+20, "valence_top_at": "zone-boundary point k = (0.5, 0, 0)", "distance_to_the_next_valence_band_eV": 0.13}, "structure": {"cell": {"a": 7.324, "b": 8.061, "c": 11.138, "alpha": 99.53, "beta": 96.99, "gamma": 108.53}, "sites": [["C", "2i", 0.0385, 0.3356, 0.4632], ["C", "2i", 0.148, 0.4694, 0.8618], ["C", "2i", 0.149, 0.3058, 0.9009], ["C", "2i", 0.1989, 0.5165, 0.4866], ["C", "2i", 0.2272, 0.2996, 0.0177], ["C", "2i", 0.2537, 0.6292, 0.9583], ["C", "2i", 0.3226, 0.4604, 0.1043], ["C", "2i", 0.3353, 0.6241, 0.0749], ["C", "2i", 0.3377, 0.0604, 0.4851], ["C", "2i", 0.397, 0.9666, 0.3751], ["H", "2i", 0.0342, 0.2831, 0.5475], ["H", "2i", 0.0614, 0.2413, 0.3893], ["H", "2i", 0.1583, 0.6156, 0.6622], ["H", "2i", 0.2111, 0.5654, 0.4015], ["H", "2i", 0.1798, 0.0307, 0.4676], ["H", "2i", 0.2636, 0.7834, 0.5875], ["H", "2i", 0.2207, 0.1725, 0.0402], ["H", "2i", 0.3384, 0.5073, 0.5256], ["H", "2i", 0.3138, 0.8218, 0.3547], ["H", "2i", 0.349, 0.0622, 0.6685], ["H", "2i", 0.3643, 0.018, 0.2934], ["H", "2i", 0.4111, 0.7481, 0.1422], ["H", "2i", 0.4099, 0.206, 0.4986], ["O", "2i", 0.0108, 0.9998, 0.1525], ["O", "2i", 0.057, 0.4696, 0.76], ["O", "2i", 0.0874, 0.1364, 0.7029], ["O", "2i", 0.2777, 0.8279, 0.8286], ["O", "2i", 0.3061, 0.9281, 0.0253], ["O", "2i", 0.404, 0.3134, 0.251], ["O", "2i", 0.51, 0.6041, 0.2963], ["N", "2i", 0.0675, 0.136, 0.8113], ["N", "2i", 0.1563, 0.6503, 0.5767], ["N", "2i", 0.2792, 0.8064, 0.9353], ["N", "2i", 0.3914, 0.998, 0.5965], ["N", "2i", 0.4172, 0.4585, 0.2244]], "relaxed_in": "r²SCAN+rVV10", "starting_structure": "a measured one from the Crystallography Open Database"}, "ground_state": {"method": "r²SCAN+rVV10", "program": "dft", "energy_above_hull_meV_per_atom": 465, "magnetic_order": "none"}, "notes_on_the_results": {"notes": ["The conduction band comes within 0.02 eV of its bottom at the zone-boundary point k = (0.5, 0, 0) too.", "Electrons, whose edge lies at the zone-boundary point k = (0, 0, 0.5): 4.15 mₑ along b, 51 normal to the bc plane and 100 at 10° from c, with a harmonic mean of 11.1. Their band comes within 0.02 eV of that edge at the zone-boundary point k = (0.5, 0, 0), where the gap counts as direct. Their density-of-states mass, with all bands and valleys, is 11.5 mₑ. At the edge's own wavevector, the next band lies 0.08 eV higher. Among the states within 0.1 eV of the edge, that vertical distance falls to about 0.01 eV.", "Holes, whose edge lies at the zone-boundary point k = (0.5, 0, 0): 1.82 mₑ at 3° from a, 11.9 at 15° from the normal to the ac plane and 260 at 2° from the normal to the ab plane, with a harmonic mean of 4.71. Their density-of-states mass, with all bands and valleys, is 5.71 mₑ. At the edge's own wavevector, the next band lies 0.28 eV lower. Among the states within 0.1 eV of the edge, that vertical distance falls to about 0.13 eV.", "The remaining notes are on the crystal's structure and ground state.", "Its volume ends 7% smaller than in the measured structure from which it began. The calculation leaves out thermal and zero-point expansion."], "on_the_method": {"known_error": "We have no test on crystals of molecules or on bands as narrow as its electrons' and holes', whose masses depend strongly on the functional, and whose real carriers often hop as small polarons."}}, "run_times": {"this_property": ["r²SCAN+rVV10 single point with band energies, 4 runs (70 atoms, 18 k-points): from 22 s (bands at 51 k-points) to 1.8 min (bands at 302 k-points) on 16 vCPUs (Intel Xeon), summing to 5.2 min.", "BoltzTraP2, band interpolation and Boltzmann transport (70 atoms, 9 bands, 313 irreducible k-points): 4 s on 4 vCPUs (Intel Xeon).", "Together these used 83 vCPU-minutes."]}}